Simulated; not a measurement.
{"formula": "BaCr(PO4)2", "space_group": "C2/m", "property": "Bader charges", "method": {"name": "r²SCAN+U (U = 1 eV on Cr), with Bader's analysis of the density", "program": "our DFT code", "known_error": "In our tests on over 100 crystals, our DFT code's and VASP's mean charges of an element differed by 0.01 e in the median, and by about 0.3 e at most, in perchlorates, where our DFT code's match a calculation with all the electrons."}, "notes": ["Sites are numbered by element in the order of the structure's list, and are given only where an element's atoms differ by 0.05 e or more.", "A Bader charge is not an oxidation state: in a salt it's usually smaller, and in an alloy it also counts how the atoms share the space.", "Our own script averages the atoms' charges, and gives any maximum of the density on a bond between two like atoms of a non-metal or metalloid to those atoms.", "The remaining notes are on the crystal's structure and ground state.", "r²SCAN+U can choose the wrong magnetic order, or give one to a crystal that really has none."], "caution": "The crystal's structure or ground state is in some doubt; see the notes after the results.", "values": {"mean_charges_e": {"Ba": 1.72, "Cr": 2.19, "P": 3.88, "O": -1.46}, "charges_of_unlike_sites_e": {"O1": -1.35, "O2": -1.56, "O3": -1.46}, "mean_basin_volumes_Å3": {"Ba": 24.7, "Cr": 6.7, "P": 2.8, "O": 15.0}}, "structure": {"cell": {"a": 7.968, "b": 5.172, "c": 7.744, "beta": 95.67}, "sites": [["Ba", "2a", 0, 0, 0], ["Cr", "2c", 0, 0, 0.5], ["P", "4i", 0.373, 0, 0.7012], ["O", "4i", 0.2302, 0, 0.5504], ["O", "4i", 0.3167, 0, 0.8822], ["O", "8j", 0.0194, 0.2556, 0.3201]], "relaxed_in": "r²SCAN+U (U = 1 eV on Cr)", "starting_structure": "a calculated one, made by putting other elements into a structure from the Materials Project or the Crystallography Open Database and relaxing it with the learned potential PET-OMat"}, "ground_state": {"method": "r²SCAN+U", "program": "our DFT code", "energy_above_hull_meV_per_atom": 7, "magnetic_order": "ferromagnetic", "kind_of_order_is_decided_in_this_method": false}, "notes_on_the_results": {"notes": ["The remaining notes are on the crystal's structure and ground state.", "The magnetic order is undecided, since the lowest states are too close to rank with confidence.", "In our tests on oxides of tetravalent or pentavalent Cr, so narrow a gap in r²SCAN with a U was typically a quarter of HSE06's. So it may be several times too narrow, though the only one that we could set against measurement was too wide."]}, "run_times": {"this_property": ["Our DFT code, r²SCAN+U single point with Bader charges (12 atoms, 256 k-points, spin-polarised): 20 s on 16 vCPUs (AMD EPYC)."]}}